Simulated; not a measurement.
{"formula": "Ca2Co2Ga3", "space_group": "C2/m", "property": "magnetic moments under pressure", "method": {"name": "r²SCAN, from cells of slightly less and more volume with the shape and atoms relaxed, at 0 K", "program": "dft", "known_error": "In our tests of r²SCAN on three strongly magnetic metals, the net moment's fall with pressure was within 12% of the measured one in two of them, but three times too small in YFe₂, and in 29 crystals whose d ln m/d ln V was 1 or more, another meta-GGA found no magnetic order in half, and typically differed by a factor of two in the rest."}, "notes": ["The remaining notes are on the crystal's structure and ground state.", "r²SCAN puts the magnetic metals Cr, Fe and Co too low in energy beside many of their compounds, so one that has been made can seem unstable, most of all where that element is among its competing phases.", "r²SCAN can give a metal moments that are too large, or that the real one lacks, and can choose the wrong order."], "structure": {"cell": {"a": 10.371, "b": 3.997, "c": 7.224, "beta": 120.4}, "sites": [["Ca", "4i", 0.3571, 0, 0.2347], ["Co", "4i", 0.3866, 0, 0.807], ["Ga", "2a", 0, 0, 0], ["Ga", "4i", 0.1559, 0, 0.4413]], "relaxed_in": "r²SCAN", "starting_structure": "a calculated one from the Alexandria database"}, "values": {"log_moment_slope_with_log_volume": 1.93, "hydrostatic_bulk_modulus_GPa": 66.1}, "ground_state": {"method": "r²SCAN", "program": "dft", "energy_above_hull_meV_per_atom": 122, "magnetic_order": "antiferromagnetic"}, "notes_on_the_results": {"notes": ["With 2% less and more volume (steps of 0.02 in ln V), and the shape and atoms relaxed, in the same magnetic order, the pressure changes by +1.38 and −1.27 GPa, which is a bulk modulus of 66.1 GPa. Each 1% of volume changes a by 0.47%, b by 0.23% and c by 0.41%, and the angles too.", "The integral of the spin density's size, which is 0.42 μB per atom, changes by −3.92% when squeezed and by +3.82% when stretched, so d ln m/d ln V is 1.93."]}, "run_times": {"this_property": ["r²SCAN relaxation in a fixed cell, 9 runs (14 atoms, 360 k-points, spin-polarised): from 36 s (2 steps) to 71 s (4 steps) on 16 vCPUs (AMD EPYC), summing to 8.1 min."]}}